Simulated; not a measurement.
{"formula": "NiGa2Se4", "space_group": "P-3m1", "property": "lattice thermal conductivity", "of": {"temperature_K": 600}, "method": {"name": "the phonons' Boltzmann equation with three-phonon, four-phonon and isotope scattering but none by spins, and wave-like tunnelling between branches, on forces from r²SCAN+rVV10", "program": "The DFT code, phono3py 4.13 and FourPhonon 1.3, with our own scripts for the force constants", "known_error": "In our test of r²SCAN+rVV10 near 300 K on 14 crystals of layers or chains, and none of molecules, it was typically a factor of 1.4 from the measured value, and mostly too high. None of those was a metal or a magnet, or held hydrogen."}, "notes": ["The crystal is taken as perfectly ordered, and any mixing of its elements on one kind of site, as in a solid solution, would usually lower the conductivity, and greatly if their masses differ widely.", "The conductivity is a mean over directions, for the perfect lattice as it is at 0 K, whether or not that survives to this temperature.", "The force constants were fitted to the forces in 28 randomly displaced supercells, with Born charges found by perturbation theory with PBEsol+U, on the crystal as relaxed in that, with a U of 6.2 eV on Ni.", "Across weak bonds the value is the least sure: in three layered crystals, other random supercells moved it by 11 to 24%, and the ratio of the best direction to the worst by up to 37%.", "The strongest bonds set the cubic forces' share, which says little of a loosely held atom.", "The carriers' medians are weighted by the heat that each mode carries, and that of the free path needn't be the product of the other two. These medians follow whichever modes still carry the heat, so more scattering can raise them.", "The carriers' speed along a direction is only its part that way, and the figures that name no direction are of the mean.", "Branches are counted from the lowest at each wavevector.", "The phonons' mesh has 1,805 wavevectors, and a listed mode's share of the heat is that of all its equivalent wavevectors together. The modes nearest Γ also stand for the longer waves that the mesh misses, so their shares, and those of the lowest frequencies, depend on the mesh.", "Tunnelling between branches is in the conductivity, and is left out of the shares of the heat and of the medians.", "The grains' walls are taken to scatter every phonon. The values by axis within one grain include tunnelling.", "An element's sites are numbered in the order in which the structure lists them.", "The heat capacity and the diffusivity too are the vibrations' alone.", "Wavevectors q are in the reciprocal axes of the conventional cell.", "The remaining notes are on the crystal's structure and ground state.", "Without a U, the gap in r²SCAN+rVV10 of a compound with moments on an open d shell can be several times too narrow.", "r²SCAN+rVV10 can choose the wrong magnetic order, or give one to a crystal that really has none."], "caution": "The crystal's structure or ground state is in some doubt; see the notes after the results.", "structure": {"cell": {"a": 3.787, "c": 12.687}, "sites": [["Ni", "1a", 0, 0, 0], ["Ga", "2d", "1/3", "2/3", 0.2818], ["Se", "2d", "1/3", "2/3", 0.0977], ["Se", "2d", "1/3", "2/3", 0.6296]], "relaxed_in": "r²SCAN+rVV10", "starting_structure": "a calculated one, made by putting other elements into a structure from the Materials Project or the Crystallography Open Database and relaxing it with the learned potential PET-OMat"}, "values": {"conductivity_W_per_m_K": 4.8, "conductivity_by_axis_W_per_m_K": {"a": 6.8, "b": 6.8, "c": 0.83}, "isotopically_pure_conductivity_W_per_m_K": 4.9, "conductivity_in_100_nm_grains_W_per_m_K": 3.4, "conductivity_by_axis_within_one_100_nm_grain_W_per_m_K": {"a": 4.9, "b": 4.9, "c": 0.44}, "frequency_below_which_heat_is_carried_in_100_nm_grains_cm-1": {"50%": 66, "90%": 113}, "percent_of_heat_by_the_lowest_three_branches_in_100_nm_grains": 51, "lattice_thermal_diffusivity_mm2_per_s": 2.7, "isochoric_heat_capacity_MJ_per_m3_K": 1.81, "heat_carriers": {"median_free_path_nm": 22, "median_speed_km_per_s": 2.1, "median_lifetime_ps": 9.9, "percent_of_heat_capacity_that_carries_half_the_heat": 2.6}, "heat_carriers_along_the_best_direction": {"median_speed_km_per_s": 1.8, "median_lifetime_ps": 9.5, "percent_of_heat_capacity_that_carries_half_the_heat": 1.8}, "heat_carriers_along_the_worst_direction": {"median_speed_km_per_s": 1.3, "median_lifetime_ps": 75, "percent_of_heat_capacity_that_carries_half_the_heat": 0.04}, "frequency_below_which_heat_is_carried_cm-1": {"50%": 58, "90%": 104}, "percent_of_heat_by_frequency_cm-1": {"0 to 20": 14, "20 to 40": 21, "40 to 60": 20, "60 to 80": 20, "80 to 100": 13, "100 to 120": 6, "120 to 140": 2, "over 140": 4}, "percent_of_heat_by_branch": {"1": 21, "2": 20, "3": 21, "4": 9, "5": 7, "6": 7, "7 to 21": 16}, "modes_that_carry_the_most_heat": [{"branch": 3, "at": "q = (1/19, 0, 0)", "equivalent_wavevectors": 6, "frequency_cm-1": 24, "speed_km_per_s": 4.3, "lifetime_ps": 63, "percent_of_heat": 4.1}, {"branch": 2, "at": "q = (1/19, 0, 0)", "equivalent_wavevectors": 6, "frequency_cm-1": 14, "speed_km_per_s": 2.6, "lifetime_ps": 140, "percent_of_heat": 3.3}, {"branch": 3, "at": "q = (1/19, 0, 1/5)", "equivalent_wavevectors": 6, "frequency_cm-1": 25, "speed_km_per_s": 3.9, "lifetime_ps": 51, "percent_of_heat": 2.4}, {"branch": 2, "at": "q = (0, 1/19, 1/5)", "equivalent_wavevectors": 6, "frequency_cm-1": 16, "speed_km_per_s": 2.4, "lifetime_ps": 120, "percent_of_heat": 2.1}, {"branch": 1, "at": "q = (1/19, 0, 0)", "equivalent_wavevectors": 6, "frequency_cm-1": 9, "speed_km_per_s": 1.9, "lifetime_ps": 140, "percent_of_heat": 1.7}, {"branch": 3, "at": "q = (0, 1/19, 1/5)", "equivalent_wavevectors": 6, "frequency_cm-1": 25, "speed_km_per_s": 3.9, "lifetime_ps": 35, "percent_of_heat": 1.6}, {"branch": 3, "at": "q = (1/19, 1/19, 1/5)", "equivalent_wavevectors": 12, "frequency_cm-1": 40, "speed_km_per_s": 3.5, "lifetime_ps": 22, "percent_of_heat": 1.4}, {"branch": 1, "at": "q = (0, 1/19, 1/5)", "equivalent_wavevectors": 6, "frequency_cm-1": 16, "speed_km_per_s": 2.0, "lifetime_ps": 94, "percent_of_heat": 1.2}], "heat_capacity_weighted_anharmonic_linewidth_percent_of_frequency": 2.2, "cubic_forces_at_classical_thermal_displacements_percent_of_harmonic": 26, "four_phonon_percent_of_heat_carrying_phonons_scattering": 9, "tunnelling_percent_of_conductivity": 2}, "ground_state": {"method": "r²SCAN+rVV10", "program": "dft", "energy_above_hull_meV_per_atom": 0, "magnetic_order": "antiferromagnetic"}, "notes_on_the_results": {"notes": ["The forces are those of the antiferromagnetic state that was calculated, at 0 K. Its spins then have less symmetry than the crystal, so the fit averages the force constants over their domains, and misses the harmonic forces by 2.8%. Heat that the spins carry is left out, and so is their scattering of phonons. That scattering would lower the lattice's part, above all where the spins are disordered. In our test at 300 K, MnF₂, MnO and MnTe, and NiO and Fe₂O₃ with a U, came out at 0.7 to 1.4 times their measured conductivities, but Cr₂O₃ at 3.4 times.", "The conductivity would be 12% higher without four-phonon scattering, and 6% lower in the relaxation-time approximation.", "Our own correction for the longest sound waves, which phono3py's mesh samples poorly, gives 8% of the conductivity.", "By the fitted force constants, the lowest optical mode at Γ is 36 cm⁻¹, moving the atoms mostly perpendicular to c, with 53% of its kinetic energy on Se (51% on Se2) and 47% on Ga; and the lowest mode of the waves that double the cell, at A, is 14 cm⁻¹, moving the atoms mostly perpendicular to c, with 62% of its kinetic energy on Se (36% on Se1 and 26% on Se2), 24% on Ga and 14% on Ni. Under 40 cm⁻¹ the fit can be off by tens of cm⁻¹, and can hide a weak instability. A mode can be low because its atoms are heavy, so these shares needn't show which atom is held most loosely.", "A separate calculation of its harmonic spectrum, by frozen waves, found no imaginary mode at its own wavevectors.", "The remaining notes are on the crystal's structure and ground state.", "A non-collinear magnetic order, of which none was calculated, is likely to be lower.", "In its magnetic order, a distortion shifts atoms by up to 0.05 Å, which is averaged out in the structure that is given."]}, "run_times": {"this_property": ["Drawing of randomly displaced supercells: 1 s on 4 vCPUs (Intel Xeon).", "r²SCAN+rVV10 single point, 32 runs (spin-polarised): from 46 s (84 atoms, 3 k-points) to 4.0 min (140 atoms, 2×2×2 k-mesh) on 16 vCPUs (AMD EPYC), summing to 62 min.", "PBEsol+U single point, 2 runs (28 atoms, spin-polarised): 11 s (18 k-points) and 53 s (96 k-points) on 16 vCPUs (AMD EPYC).", "PBEsol+U relaxation, 2 runs (28 atoms, spin-polarised): 36 s (72 k-points, 2 steps) and 63 s (36 k-points, 8 steps) on 16 vCPUs (AMD EPYC).", "PBEsol+U single point with band energies, 3 runs (28 atoms, 72 k-points, spin-polarised): from 62 s (bands at 30 k-points) to 1.7 min (bands at 101 k-points) on 16 vCPUs (AMD EPYC), summing to 4.0 min.", "PBEsol+U DFPT permittivity and Born charges with their ground state (28 atoms, 72 k-points, further k-points of its own for the field's response, spin-polarised): 18 min on 16 vCPUs (AMD EPYC).", "phono3py and FourPhonon, phonon Boltzmann transport with three-phonon scattering and randomly sampled four-phonon processes, after a fit of force constants to given forces (7 atoms, 1,805 three-phonon q-points): 7.0 min on 16 vCPUs (AMD EPYC).", "Together these used 25 vCPU-hours."]}}